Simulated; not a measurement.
{"formula": "AgIO2F2", "space_group": "Cmcm", "property": "Bader charges", "method": {"name": "r²SCAN+rVV10, with Bader's analysis of the density", "program": "our DFT code", "known_error": "In our tests on over 100 crystals, our DFT code's and VASP's mean charges of an element differed by 0.01 e in the median, and by about 0.3 e at most, in perchlorates, where our DFT code's match a calculation with all the electrons."}, "notes": ["A Bader charge is not an oxidation state: in a salt it's usually smaller, and in an alloy it also counts how the atoms share the space.", "Our own script averages the atoms' charges, and gives any maximum of the density on a bond between two like atoms of a non-metal or metalloid to those atoms.", "The values leave out spin–orbit coupling.", "The remaining notes are on the crystal's structure and ground state.", "r²SCAN+rVV10 puts Cu's and Ag's filled d levels too high, so such a compound's gap is typically 1 to 2 eV too narrow, and can close.", "With spin–orbit coupling a gap in r²SCAN+rVV10 is usually too narrow, so it needn't be nearer the real one than the gap without."], "values": {"mean_charges_e": {"Ag": 0.82, "I": 2.82, "O": -1.11, "F": -0.71}, "mean_basin_volumes_Å3": {"Ag": 19.6, "I": 16.0, "O": 15.7, "F": 15.1}}, "structure": {"cell": {"a": 7.491, "b": 7.025, "c": 7.397}, "sites": [["Ag", "4a", 0, 0, 0], ["I", "4c", 0, 0.468, 0.25], ["O", "8f", 0, 0.3081, 0.0605], ["F", "8g", 0.2311, 0.9617, 0.25]], "relaxed_in": "r²SCAN+rVV10", "starting_structure": "a calculated one, made by putting other elements into a structure from the Materials Project or the Crystallography Open Database and relaxing it with the learned potential PET-OMat"}, "ground_state": {"method": "r²SCAN+rVV10", "program": "our DFT code", "energy_above_hull_meV_per_atom": 0, "magnetic_order": "none"}, "run_times": {"this_property": ["Our DFT code, r²SCAN+rVV10 single point with Bader charges (12 atoms, 192 k-points): 41 s on 4 vCPUs (Intel Xeon)."]}}